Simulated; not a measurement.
{"formula": "LaPu2F11", "space_group": "Ibam", "property": "Bader charges", "method": {"name": "r²SCAN+U (U = 1 eV on Pu), with Bader's analysis of the density", "program": "our DFT code", "known_error": "In our tests on over 100 crystals, our DFT code's and VASP's mean charges of an element differed by 0.01 e in the median, and by about 0.3 e at most, in perchlorates, where our DFT code's match a calculation with all the electrons."}, "notes": ["A Bader charge is not an oxidation state: in a salt it's usually smaller, and in an alloy it also counts how the atoms share the space.", "Our own script averages the atoms' charges, and gives any maximum of the density on a bond between two like atoms of a non-metal or metalloid to those atoms.", "The values leave out spin–orbit coupling.", "The remaining notes are on the crystal's structure and ground state.", "With spin–orbit coupling a gap in r²SCAN+U is usually too narrow, so it needn't be nearer the real one than the gap without.", "r²SCAN+U can choose the wrong magnetic order, or give one to a crystal that really has none."], "caution": "The crystal's structure or ground state is in some doubt; see the notes after the results.", "values": {"mean_charges_e": {"La": 2.44, "Pu": 2.84, "F": -0.74}, "mean_basin_volumes_Å3": {"La": 17.8, "Pu": 15.8, "F": 16.0}}, "structure": {"cell": {"a": 8.332, "b": 10.65, "c": 11.297}, "sites": [["La", "4a", 0, 0, 0.25], ["Pu", "8j", 0.1422, 0.3193, 0], ["F", "4d", 0.5, 0, 0], ["F", "8j", 0.1313, 0.7149, 0], ["F", "16k", 0.0902, 0.1796, 0.1367], ["F", "16k", 0.2286, 0.0701, 0.3675]], "relaxed_in": "r²SCAN+U (U = 1 eV on Pu)", "starting_structure": "a calculated one from the Alexandria database"}, "ground_state": {"method": "r²SCAN+U", "program": "our DFT code", "energy_above_hull_meV_per_atom": 49, "magnetic_order": "antiferromagnetic"}, "notes_on_the_results": {"notes": ["The basins leave out 10% of the cell, where the density is under 0.001 electrons per bohr³.", "The remaining notes are on the crystal's structure and ground state.", "The ground state's moments on plutonium are the spins alone, without the orbital moments that spin–orbit coupling brings. The real moments on plutonium, and their order, may be quite different, or they may vanish."]}, "run_times": {"this_property": ["Our DFT code, r²SCAN+U single point with Bader charges (28 atoms, 96 k-points, spin-polarised): 60 s on 16 vCPUs (AMD EPYC)."]}}